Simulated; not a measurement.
{"formula": "BaCu4As2", "space_group": "Cmmm", "property": "optical response and colour of a metal", "method": {"name": "r²SCAN", "program": "dft", "known_error": "In our tests on 21 metals, its reflectance near 633 nm missed the measured one by 4 percentage points in the median, but by 19 to 28 in copper, TiN and AuAl₂, and in an earlier test by 38 in VN."}, "notes": ["The spectrum is that of independent particles, without local fields or spin–orbit coupling. The free electrons' damping isn't calculated, but taken as 0.1 eV. The transitions between bands are smeared by 0.1 eV, and their lifetimes, which would smooth peaks and dips, are left out.", "A reflectance is a flat surface's at normal incidence, and the colour is that of its mirror reflection in daylight. They and ε are means over polarisations. The film is free-standing and has that mean ε, and the sunlight is AM1.5G. The sphere is far smaller than the wavelength, and a value for a range is a mean over photon energy.", "r²SCAN puts the filled d bands of Cu too high, so any transitions from them begin too low, in a true metal by some tenths of an eV.", "The lowest plasmon is taken as the first energy at which ε₁ rises through zero with an ε₂ under 2, or under 5 if that zero is sharp. The strongest peak of energy loss can lie far higher."], "caution": "The crystal's structure or ground state is in some doubt; see the notes after the results.", "values": {"unscreened_plasma_energy_of_free_electrons_eV": 4.31, "least_unscreened_plasma_energy_over_polarisations_eV": 2.8, "polarisation_of_plasmon_and_onset": "along c", "lowest_plasmon_eV": 1.54, "interband_onset_eV": null, "width_of_clear_window_above_plasmon_eV": 0.0, "reflectance_percent": {"450 nm": 38, "550 nm": 41, "633 nm": 36, "650 nm": 35}, "permittivity_at_633_nm": {"ε1": 6.0, "ε2": 11}, "interband_ε2": {"0.5 eV": 14, "0.75 eV": 9.0, "1 eV": 7.1, "1.25 eV": 6.0, "1.5 eV": 6.9, "2 eV": 11, "3 eV": 9.7, "5 eV": 7.4}, "colour_CIELAB": {"L*": 69, "a*": -4, "b*": 2, "C*": 4}, "sunlight_absorbed_by_an_opaque_piece_percent": 53, "daylight_through_a_10_nm_film_percent": 37, "width_of_hyperbolic_range_eV": 0.0, "absorption_of_a_small_sphere_in_water_um2_per_um3": {"400 to 700 nm": 16, "700 to 1350 nm": 13}, "mean_interband_ε2_from_800_to_2500_nm": 7.9}, "structure": {"cell": {"a": 4.06, "b": 15.39, "c": 4.138}, "sites": [["Ba", "2a", 0, 0, 0], ["Cu", "4i", 0, 0.3017, 0], ["Cu", "4j", 0, 0.2039, 0.5], ["As", "4j", 0, 0.38, 0.5]], "relaxed_in": "r²SCAN", "starting_structure": "a calculated one from the Alexandria database"}, "ground_state": {"method": "r²SCAN", "program": "dft", "energy_above_hull_meV_per_atom": 18, "magnetic_order": "none"}, "notes_on_the_results": {"notes": ["The free electrons' plasma energy is 4.31 eV (4.7 along a, 2.8 along b and 5.1 along c). The plasmon is given for light polarised along c, where the crystal conducts best. With the transitions between bands, the lowest plasmon lies at 1.54 eV, where that polarisation's ε₁ rises through zero and ε₂, with the free electrons' part, is 3.1. With such a loss a zero counts only if its width is under a fifth of its energy, and this one's width is 0.29 eV, which depends on the assumed damping. By axis, the lowest plasmons are: 1.36 eV along a, none under 8 eV (a zero at 0.76 eV is too damped) along b and 1.54 eV along c.", "Up to 8 eV, the mean ε₂ of the transitions between bands has local peaks of 12 at 2.2 eV and 9.5 at 4.2 eV. For light polarised along c, the ε₂ of the transitions between bands is already over 1 at 0.3 eV, the lowest energy that is looked at, so no onset is given. It is over 1 at the plasmon, so no clear window, in which it would stay under 1, opens there.", "At 633 nm, by axis, ε is 6.9 + 7.9i along a, 4.5 + 20i along b and 6.6 + 4.9i along c. Depending on the polarisation, it reflects 32% along a, 51% along b and 26% along c, a contrast of 25 points.", "Between 0.5 and 5 eV, a small sphere of it in water absorbs with its most prominent peak at 1.27 eV, where its cross-section for each volume is 23 μm² per μm³ and ε is −2.6 + 3.0i for the polarisation that absorbs most. By 5 eV that cross-section has risen further, to 58. The sphere's plasmon needs ε₁ near −3.5 and a small ε₂.", "From 4.68 eV to 5.75 eV, ε₁ is negative for one polarisation and positive for another, and that is the widest of several such stretches. But to count as hyperbolic it has to be larger in size than ε₂ in both, and no such range is 0.05 eV wide. Within that stretch it comes nearest at 5.32 eV, where ε is −0.29 + 7.2i along a, −0.94 + 7.0i along b and 1.3 + 6.2i along c.", "The remaining notes are on the crystal's structure and ground state.", "Learned potentials relaxed some other structures of this formula and put them higher, and DFT didn't calculate them, so one may still be lower."]}, "run_times": {"this_property": ["r²SCAN single point with independent-particle optics (7 atoms, 540 k-points, 270-point k-mesh for the optics, 104 bands, k·p interpolation between the k-points): 81 s on 4 vCPUs (AMD EPYC)."]}}